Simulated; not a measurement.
{"formula": "In6Se7", "space_group": "P2_1/m", "property": "surface energy and work function", "of": {"face": "(1 0 0)", "termination": "half a plane of Se, with In at 0.57 Å, In at 2.10 Å, In at 2.89 Å, Se at 3.39 Å, 2 Se at 3.81 Å, half a plane of Se at 4.55 Å and In at 5.31 Å beneath it as cut"}, "method": {"name": "r²SCAN+rVV10 on a slab", "program": "dft", "known_error": "In our r²SCAN tests, work functions were 0.2 eV too low on average and up to 0.7 (37 faces of 16 crystals), and five elements' mean surface energies within 21% of measurement; compounds' are untested."}, "notes": ["The surface stress is rough: in our test on one face of a metal, it went from 0.8 to 1.9 N/m with the mesh and the thickness.", "The cut isn't flat, but goes round some atoms.", "The slab is bare and stoichiometric. A learned potential (PET-OMat) chose its cut and starting positions, from which r²SCAN+rVV10 relaxed it, with its middle held. A reconstruction may have been missed, and no other thickness was tried."], "caution": "Some of these results are doubtful; see the notes after them.", "values": {"surface_energy_J_per_m2": 0.56, "work_function_eV": null, "tensile_surface_stress_averaged_over_directions_N_per_m": -0.2, "outer_atoms_move_out_from_slab_middle_A": {"Se": -0.09}}, "structure": {"cell": {"a": 9.465, "b": 4.065, "c": 17.705, "beta": 100.79}, "sites": [["In", "2e", 0.0172, 0.25, 0.1048], ["In", "2e", 0.0679, 0.25, 0.6253], ["In", "2e", 0.328, 0.25, 0.967], ["In", "2e", 0.4709, 0.25, 0.7725], ["In", "2e", 0.6471, 0.25, 0.4529], ["In", "2e", 0.8187, 0.25, 0.6873], ["Se", "2e", 0.1218, 0.25, 0.8412], ["Se", "2e", 0.1637, 0.25, 0.4938], ["Se", "2e", 0.2429, 0.25, 0.2262], ["Se", "2e", 0.5307, 0.25, 0.0933], ["Se", "2e", 0.5559, 0.25, 0.5926], ["Se", "2e", 0.7539, 0.25, 0.3192], ["Se", "2e", 0.8303, 0.25, 0.9674]], "relaxed_in": "r²SCAN+rVV10", "starting_structure": "a calculated one from the Materials Project", "slab": {"atoms": 52, "thickness_A": 18.6, "surface_cell": {"a": 4.06, "b": 17.7, "gamma": 90.0}}}, "ground_state": {"method": "r²SCAN+rVV10", "program": "dft", "energy_above_hull_meV_per_atom": 16, "magnetic_order": "none"}, "notes_on_the_results": {"notes": ["The crystal has next to no gap, but the slab has one of 0.36 eV, and its Fermi level is taken at the middle of that. So its levels are unreliable, and aren't given as values.", "The cut breaks 13.9 In–Se (2.73 to 3.38 Å) bonds per nm², besides 5.6 In–Se (3.41 Å) contacts, for the two new faces together.", "Another cut of this face gives 0.5 J/m².", "The remaining notes are on the crystal's structure and ground state.", "The ground state's bands, in r²SCAN+rVV10, touch or overlap only slightly, and that functional can close a real gap."]}, "run_times": {"this_property": ["The learned potential PET-OMat, first guess at the structure, which DFT may not use (26 atoms): 14 s on 4 vCPUs (AMD EPYC).", "The learned potential PET-OMat, screening and relaxations of candidate slabs, 3 runs (at most 128 atoms): from 1.9 min (1 face) to 8.5 min (13 faces) on 16 vCPUs, summing to 12 min.", "r²SCAN+rVV10 relaxation in a fixed cell, 4 runs (cell with vacuum): from 74 s (26 atoms, 36 k-points, 7 steps) to 2.2 min (52 atoms, 27 k-points, 8 steps) on 16 vCPUs (AMD EPYC), summing to 6.7 min.", "r²SCAN+rVV10 single point, 7 runs: from 54 s (26 atoms, 336 k-points) to 2.2 min (52 atoms, 56 k-points, cell with vacuum) on 16 vCPUs (AMD EPYC), summing to 9.5 min.", "r²SCAN+rVV10 single point with band energies, 4 runs (cell with vacuum): from 79 s (26 atoms, 84 k-points, bands at 21 k-points) to 2.5 min (52 atoms, 56 k-points, bands at 21 k-points) on 16 vCPUs (AMD EPYC), summing to 7.7 min.", "Together these used 9.7 vCPU-hours.", "These runs were for 4 cuts of its faces together."]}}